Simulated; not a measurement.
{"formula": "Mg3Ga2Al2", "space_group": "Immm", "property": "electric field gradients and quadrupole couplings", "method": {"name": "r²SCAN", "program": "dft", "known_error": "In our tests on 74 crystals, 83 quadrupole couplings of various elements lay typically 10% from the measured ones, and within 25% four times in five, though small ones can be far off."}, "notes": ["The gradients are for atoms at rest. Vzz is the tensor's principal value of largest size. A coupling is the size of eQVzz/h, for the isotope's tabulated quadrupole moment Q (Stone, IAEA, INDC(NDS)-0833, 2021). A site's number counts its element's sites in the structure's order."], "caution": "Some of these results are doubtful; see the notes after them.", "values": {"sites": {"Mg1": {"Vzz_1e21_V_per_m2": 0.57, "asymmetry": 0.04, "isotope": "25Mg", "quadrupole_coupling_size_MHz": 2.74, "highest_NQR_line_MHz": 0.822}, "Mg2": {"Vzz_1e21_V_per_m2": -0.39, "asymmetry": 0.6, "isotope": "25Mg", "quadrupole_coupling_size_MHz": 1.86, "highest_NQR_line_MHz": 0.527}, "Ga": {"Vzz_1e21_V_per_m2": 7.06, "asymmetry": 0.26, "isotope": "69Ga", "quadrupole_coupling_size_MHz": 29.2, "highest_NQR_line_MHz": 14.8}, "Al": {"Vzz_1e21_V_per_m2": 1.39, "asymmetry": 0.41, "Vzz_axis": "along a", "isotope": "27Al", "quadrupole_coupling_size_MHz": 4.92, "highest_NQR_line_MHz": 1.43}}}, "structure": {"cell": {"a": 3.095, "b": 4.479, "c": 18.791}, "sites": [["Mg", "2a", 0, 0, 0], ["Mg", "4j", 0.5, 0, 0.2964], ["Ga", "4j", 0.5, 0, 0.1451], ["Al", "4i", 0, 0, 0.4299]], "relaxed_in": "r²SCAN", "starting_structure": "a calculated one from the Alexandria database"}, "ground_state": {"method": "r²SCAN", "program": "dft", "energy_above_hull_meV_per_atom": 59, "magnetic_order": "none"}, "notes_on_the_results": {"notes": ["By Löwdin's projections, Al's p orbital along the axis of Vzz holds 0.80 electrons, and the two across it 0.87 each on average. These counts move charge from anions to cations, so they compare only between sites with like neighbours, and to about 0.03 electron. In our tests an imbalance of under 0.2 electron followed the gradient poorly.", "At Mg1, Mg2 and Ga, a coarser mesh of k-points may change the gradient by up to a quarter, or by 0.04 × 10²¹ V/m² where it is small."]}, "run_times": {"this_property": ["r²SCAN single point with electric field gradients, 2 runs (7 atoms): 12 s (3,240 k-points) and 12 s (1,728 k-points) on 16 vCPUs (AMD EPYC).", "r²SCAN single point (7 atoms, 720 k-points): 20 s on 4 vCPUs (AMD EPYC).", "Together these used 7.7 vCPU-minutes."]}}